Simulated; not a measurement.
{"formula": "NaSc2F7", "space_group": "Cmmm", "property": "band gap", "method": {"name": "HSE06, without phonons or spin–orbit coupling, but for the values that name the coupling", "program": "dft"}, "notes": ["Coordinates of k are in the reciprocal axes of the conventional cell."], "structure": {"cell": {"a": 6.536, "b": 10.378, "c": 4.003}, "sites": [["Na", "2a", 0, 0, 0], ["Sc", "4j", 0, 0.3051, 0.5], ["F", "2c", 0.5, 0, 0.5], ["F", "4i", 0, 0.2916, 0], ["F", "8q", 0.1887, 0.141, 0.5]], "relaxed_in": "r²SCAN", "starting_structure": "a calculated one from the Open Quantum Materials Database"}, "values": {"band_gap_eV": 8.38, "gap_type": "indirect", "valence_top_at": "Γ", "conduction_bottom_at": "zone-boundary point k = (0, 1, 0)", "least_direct_gap_eV": 8.45, "least_direct_gap_at": "zone-boundary point k = (0, 1, 0)", "band_gap_with_spin_orbit_eV": 8.38}, "ground_state": {"method": "r²SCAN", "program": "dft", "energy_above_hull_meV_per_atom": 40, "band_gap_eV": 6.59, "magnetic_order": "none"}, "notes_on_the_results": {"notes": ["Spin–orbit coupling doesn't change the gap in r²SCAN on this structure, and so is taken not to change HSE06's."], "on_the_method": {"known_error": "In our tests on 19 halides to which it gave over 6 eV, HSE06 was 2 eV narrower than the measured gap on average."}}, "run_times": {"this_property": ["HSE06 single point with band energies (10 atoms, 45 k-points, bands at 5 k-points): 8 s on 16 vCPUs (AMD EPYC).", "r²SCAN+SOC single point with band energies (10 atoms, 72 k-points, with a search for the band edges over many further k-points): 7 s on 16 vCPUs (Intel Xeon).", "Together these used 4.0 vCPU-minutes.", "Of these, the runs added for a study of the band edges with spin–orbit coupling (methods run: r²SCAN+SOC) used 1.9 vCPU-minutes.", "A calculation may also rest on runs that weren't added for it."]}}